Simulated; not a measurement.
{"formula": "Si", "space_group": "Fd-3m", "property": "point defect", "of": {"defect": "interstitial K"}, "method": {"name": "DD-RSH-CAM supercell at one k-point, with the atoms relaxed from where r²SCAN left them after a search in PBEsol, and corrected for its size, with r²SCAN's changes of energy in a larger supercell of 128 atoms", "program": "VASP 6.6.1, with our DFT code for the band gap and the permittivities, and pydefect 0.10.1 for the correction", "known_error": "This sort of defect wasn't checked systematically, but donors' levels deeper than 0.1 eV were 0.4 eV from measured ones on average, and anion vacancies' 0.2 eV; those tests had no larger supercell and no relaxation in the hybrid. This method failed a later check on impurities in Si. It missed 2 of 9 measured levels, and we allowed at most a fifth. With each missed one put at a band edge, it was off by 11% of the gap on average, and a guess of mid-gap by 25%. That leaves out 24 more, which it hadn't settled or hadn't been run for."}, "notes": ["Charges from +1 to −1 were calculated, in a supercell of 54 atoms whose images lie 11.5 Å apart. There, at one mean-value k-point, away from Γ, VASP relaxed six defect structures with PBEsol, and then, with r²SCAN, the best at each charge that the defect held. A relaxation stops, often at its first step in the second functional, once it is predicted to gain under 4 meV more in the first or 8 meV in the second, and that gain is counted. One that runs out of steps may have up to 50 meV left. The size correction (after Kumagai and Oba) uses a static permittivity of 11.7.", "Only its likeliest places were calculated, so a lower one may have been missed. Only the nearest neighbours are listed, so longer bonds may be left out.", "A shallow level's depth isn't the hybrid's own, since the model takes its mass and permittivity from the study in r²SCAN."], "values": {"host_band_gap_eV": 1.08, "stable_charges": [1, 0], "transition_levels": [{"charges": "+1/0", "above_valence_band_eV": 1.06, "below_conduction_band_eV": 0.03, "kind": "shallow donor"}]}, "measured": ["Measured on Si (Fd-3m): defect level below the conduction band 0.04 eV (for K, donor, interstitial, ion-implanted, annealed 720 C).", "Measured on Si (Fd-3m): defect level below the conduction band 0.073 eV (for K, donor, interstitial, implanted, annealed 620 C).", "Measured on Si (Fd-3m): defect level below the conduction band 0.1 eV (for K, donor, interstitial, ion-implanted, annealed 670 C).", "Measured on Si (Fd-3m): defect level below the conduction band 0.073 eV (for K, donor, interstitial, ion-implanted, annealed 620 C)."], "structure": {"origin_choice": 2, "cell": {"a": 5.444}, "sites": [["Si", "8a", 0.125, 0.125, 0.125]], "relaxed_in": "r²SCAN", "starting_structure": "a measured one from the Crystallography Open Database"}, "ground_state": {"method": "r²SCAN", "program": "our DFT code", "energy_above_hull_meV_per_atom": 0, "magnetic_order": "none"}, "notes_on_the_results": {"notes": ["VASP then relaxed the perfect cell and three of the defect's structures in DD-RSH-CAM, on the same lattice. The perfect cell's atoms hardly moved. The valence-band top is the perfect cell's highest level, moved by r²SCAN's step from its k-point to the true top, and the gap of 1.1 eV is DD-RSH-CAM's by our DFT code. DD-RSH-CAM's share of exact exchange falls from 100% at short range to 8% at long range, which is the inverse of the crystal's electronic permittivity, and is half way between at 0.4 Å.", "With r²SCAN, VASP also relaxed the states that are stable or nearly so in a larger supercell, of 128 atoms whose images lie 15.4 Å apart, and corrected them likewise. That changed their energies by −0.14 eV at +1. DD-RSH-CAM wasn't run in that cell, and its energies at those charges are given the same changes.", "As the Fermi level rises through the gap, the defect's charge goes from +1 to 0. (+1/0) is shallow: no deeper state of its electron was found, and a hydrogen-like model with a calculated band mass of 0.28 free-electron masses binds it by roughly 0.028 eV. No negative state was found to be stable in the gap.", "Counting from the valence-band top, the study from r²SCAN's energies, in HSE06's gap of 1.1 eV, has (+1/0) shallow, about 0.028 eV from the conduction-band bottom by a hydrogen-like model.", "At a charge of +1, it has 10 Si at 2.56 to 2.83 Å.", "In DD-RSH-CAM some of the charge is in a band at a charge of 0, so that state is left out.", "The defect's own relaxation in DD-RSH-CAM gained 0.00 eV at +1 and 0.01 eV at −1.", "These further numbers aren't settled. A state at a charge of 0 isn't counted, since some of the charge is in a band. If it is counted, then by DD-RSH-CAM's own states, at +1, 0 and −1, (+1/0) lies 0.28 eV inside the conduction band. The energy of so spread an electron depends on the cell. At its one k-point, the perfect crystal's lowest empty level lies 0.52 eV above the conduction-band bottom, and the electron gains up to 0.16 eV by exchange with itself.", "The functionals r²SCAN, HSE06 and DD-RSH-CAM agree that this defect can turn positive (a donor level), and that it is stable at a charge of +1 and 0. A level counts here however deep it is, and needn't dope the crystal. The one level that can be compared is (+1/0): r²SCAN, HSE06 and DD-RSH-CAM make it shallow by the same hydrogen-like model, and differ by 1% of the gap. These results aren't independent: each hybrid starts from r²SCAN's structures and spins and tries no other charge, and r²SCAN takes HSE06's band edges.", "Across a series of dopants between the atoms in this crystal, r²SCAN, HSE06 and DD-RSH-CAM mostly agree on the trend of the levels that all three give as values. Among 7 dopants, 17 pairs of those levels have the same charges and lie at least 5% of the gap apart in some functional, and all three put 15 of these pairs in the same order. That leaves out any level that one of them doesn't settle, on which they may agree less. On whether a dopant can turn positive, negative, both or neither anywhere in the gap, they agree for 14 of the 14 whose stable charges all three give.", "The remaining notes are on the crystal's structure and ground state.", "At its size, the gap in r²SCAN is typically 20 to 40% too narrow, by our tests, and can be under half the real one."]}, "run_times": {"this_property": ["Our DFT code, r²SCAN DFPT permittivity and Born charges with their ground state (2 atoms, 7×7×7 k-mesh, 12×12×12 k-mesh for the density and further k-points of its own for the field's response): 10 s on 4 vCPUs (Intel Xeon).", "Our DFT code, RPA@r²SCAN dielectric matrix at one q-point with its ground state (2 atoms, 2×2×2 k-mesh, 362 empty bands, 150 eV screening cutoff): 2 s on 4 vCPUs (Intel Xeon).", "Our DFT code, DD-RSH-CAM single point (2 atoms, 7×7×7 k-mesh): 3 s on 16 vCPUs (Intel Xeon).", "Our DFT code, DD-RSH-CAM's screened stand-in single point with band energies (2 atoms, 7×7×7 k-mesh, bands at 3 k-points): 5 s on 16 vCPUs (Intel Xeon).", "Our DFT code, r²SCAN single point (2 atoms, 6×6×6 k-mesh): 5 s on 4 vCPUs (Intel Xeon).", "Our DFT code, HSE06 single point with band energies (2 atoms, 7×7×7 k-mesh, bands at 3 k-points): 4 s on 16 vCPUs (Intel Xeon).", "Our DFT code, r²SCAN single point with band energies (2 atoms, 432 k-points, bands at 4 k-points): 5 s on 4 vCPUs (Intel Xeon).", "Our DFT code, r²SCAN DFPT Γ-point phonons, permittivity and Born charges with their ground state (2 atoms, 7×7×7 k-mesh, 12×12×12 k-mesh for the density and further k-points of its own for the field's response): 14 s on 4 vCPUs (Intel Xeon).", "pydefect, finite-size charge corrections, 9 runs: 2 to 3 s each on 4 vCPUs (AMD EPYC), summing to 20 s.", "Its runs, timed or not, include those on the perfect crystal, and the semilocal search for the defect's structures."]}}